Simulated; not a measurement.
{"formula": "KAuPSe2S", "space_group": "C2/m", "property": "Mössbauer parameters", "of": {"nucleus": "197Au"}, "method": {"name": "r²SCAN+rVV10", "program": "dft", "known_error": "Those of linear gold(I) were 11 to 38% too small, and those of square-planar gold(III) up to 1.9 mm/s off, most of all where the measured one is near zero."}, "notes": ["Spin–orbit coupling is left out, which can move the gradients at and beside Au. In our tests it moved some heavy elements' by next to nothing, and Bi's in Bi₂Se₃ by over half.", "The remaining notes are on the crystal's structure and ground state.", "The gap in r²SCAN+rVV10 is typically 20 to 30% too narrow, by our tests."], "values": {"sites": {"Au": {"isomer_shift_mm_per_s": null, "quadrupole_splitting_mm_per_s": -5.05, "Vzz_1e21_V_per_m2": -47.6, "asymmetry": 0.05, "Vzz_axis": "towards a neighbouring Se"}}}, "structure": {"cell": {"a": 11.931, "b": 7.139, "c": 8.058, "beta": 115.17}, "sites": [["K", "4i", 0.2005, 0, 0.7569], ["Au", "4g", 0, 0.2327, 0], ["P", "4i", 0.4768, 0, 0.3489], ["Se", "8j", 0.0779, 0.244, 0.3297], ["S", "4i", 0.2949, 0, 0.2021]], "relaxed_in": "r²SCAN+rVV10", "starting_structure": "a calculated one from the Open Quantum Materials Database"}, "ground_state": {"method": "r²SCAN+rVV10", "program": "dft", "energy_above_hull_meV_per_atom": 3, "magnetic_order": "none"}, "notes_on_the_results": {"notes": ["The parameters are for atoms at rest. Velocities are for the γ ray of 77.3 keV. The splitting has the sign of eQVzz, for the ground level's tabulated quadrupole moment Q of +547 mb (Stone, IAEA, INDC(NDS)-0833, 2021).", "At Au the isomer shift comes out as +2.34 mm/s.", "By Löwdin's projections in the DFT code, Au's d orbitals hold 9.73 electrons, and dxy + dx²−y² − (dxz + dyz)/2 − dz² is +0.22, with z along the axis of Vzz. These counts move charge from anions to cations, so they compare only between sites with like neighbours, and to about 0.03 electron. A positive imbalance makes Vzz more positive, but uneven p orbitals, which aren't counted, often outweigh it.", "The isomer shift is against a source in Pt, from the density at the nucleus by a straight line that is fitted to the measured shifts of 12 sites. It misses those by nearly a fifth of their range, so the shift isn't given as a value."]}, "run_times": {"this_property": ["r²SCAN+rVV10 single point with electric field gradients (12 atoms, 144 k-points): 48 s on 4 vCPUs (Intel Xeon).", "r²SCAN+rVV10 single point (12 atoms, 144 k-points): 18 s on 16 vCPUs (Intel Xeon).", "Together these used 8.0 vCPU-minutes."]}}